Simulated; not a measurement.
{"film": "amorphous In–Ga–Zn oxide (In:Ga:Zn = 1:3:2)", "defect": "one N in place of an O", "series": "N atoms in place of O in amorphous In–Ga–Zn oxide (In:Ga:Zn = 1:3:2), from site to site", "method": "Plane-wave PAW DFT in our DFT code, at the one k-point (¼, ¼, ¼) and at the film's own fixed lattice. r²SCAN found the structures, with the middle of a smooth cutoff at 330 eV in the searches and then at 540 eV. HSE06, DD-PBE0 and HISS are single points at those structures, at 510 eV. DD-PBE0 has 1/ε∞ = 0.294 of exact exchange, by the film's calculated ε∞, and HISS is a double range-separated hybrid. An even number of electrons was relaxed without spin, and then tested for a lower magnetic state in r²SCAN, but not in the hybrids. \"HSE06, relaxed\" is no single point, but has each structure converged again in HSE06. At each charge DFT relaxed starting structures about the site. Where a first round of those gave a form of the wanted sort, with an even number of electrons, a learned potential proposed more. The lowest form of that sort was taken, which needn't be the lowest in the cell. Where hops were searched, it then settled, step by step, into any lower minimum that it reaches with its charge kept, either over less than 0.2 eV or, if that minimum is no hop away, by a way no higher than its lowest hop. The film wasn't annealed about it. At −1 it's the ion N³⁻ at the chosen O's site, or within 2.5 Å of it. At 0 that N has one hole, and at +1 it's bonded to a neighbouring O, wherever the two then lie. A lone N with two holes, or one that is bonded to several O, wasn't searched. A single hole counts as trapped if two atoms have at least 0.45 of its spin in r²SCAN, by Hirshfeld's moments. r²SCAN tends to spread a hole, and to distort the film too little about it. It may find none where a hybrid would, and the hybrids' single points may bind one too weakly. That, or a missed form, would make the correlation energy U too low. A formation energy has the Fermi level at the same method's conduction edge, counts N from ½N₂ and O from ½O₂ at rest, and has Kumagai and Oba's correction for a charge's images. A level (q/q′) is the Fermi level at which those charges' lowest forms tie. Unless they say otherwise, levels are counted from the same method's conduction edge in the perfect cell, with its atoms at rest, so a positive one is in the band. The valence edge is that cell's highest filled level, and a level under it means that the holes would rather be in the band. Two charges' forms may lie at different places, and what is calculated from both then includes the energy of that move. The edges are from a 2×2×2 mesh through Γ. Electrons that spread over more than a quarter of the atoms are the band's, and give no value. Atoms' charges and spins, lengths and harmonic wavenumbers are r²SCAN's, the last with all but the defect's own atoms held. A free energy adds the ideal gases, those atoms' modes and an O₂'s spin states, less the chosen O's three modes for each O of the film that those atoms include or replace, and no other change in the film's vibrations or edges. To see whether the glass itself had relaxed, each of r²SCAN's forms was undone and relaxed, which can miss a gain. A form one hop away wasn't, and may include one. It's the end of a hop that was recorded, and others may end lower. In, Ga and Zn count as bonded to O, F or N within 2.65, 2.35 and 2.5 Å, and to Cl within 0.35 more. Two anions are bonded within 2.1 Å, or 2.3 with Cl. A metal's count of O leaves out an added O₂. Its bond to O is broken or made if it passes that length by 0.15 Å on both sides. Coordinates are in Å from the middle of the defect's anions, or from the O that has most of a lone hole, as are a form's distances to the chosen site and to other forms. The film's change leaves out any atom that is added or taken out, with its bonds.", "film's_making": "The film is modelled by 8 cubic, periodic and stoichiometric cells of 168 atoms, with no surface and no hydrogen of their own. A learned potential cooled each from a melt, at 10 K/ps from 1,900 to 700 K, at no pressure. r²SCAN relaxed the cells to zero pressure, though a cube keeps a shear stress of about 1 GPa, and aged them: it put a vacancy (neutral, and +2) or a proton at each O, or a hydride beside each metal atom, relaxed, undid that and relaxed again, and kept any form that was over 0.04 eV lower with no O–O or metal–metal bond. A wider search can still find lower ones. A sputtered or ALD film isn't made so, and its structure may differ.", "known_errors": "At 30 sites of ten such defects in three compositions, r²SCAN's search was repeated with up to twice the starts and other random shakes. Of their 55 forms, 51 kept their energy within 0.05 eV. The other four differed by 0.3 to 0.5 eV (20 to 35% of r²SCAN's mean gap), two each way, so a search can miss a lower form. In cells four times as large, relaxed again in r²SCAN at the lower cutoff and with no new search, 55 formation energies moved by 0.13 eV, and 39 levels by 0.12 (root mean squares; both about 9% of that gap). Those of charged added O, of two holes and of two trapped electrons moved by up to 0.5. At the same structures, 16 r²SCAN levels differed in VASP by 0.04 eV, and 47 formation energies by 0.08 (root mean squares; 3 and 6% of that gap). From each method's conduction edge, 27 two-electron levels of added O, and of N, F or Cl in an O's place, lay on average 0.60 eV higher in r²SCAN than in the RPA with G₀W₀'s edge, and 0.42 higher in HSE06 (20 and 14% of G₀W₀'s gap). DD-PBE0's and HISS's differed from the RPA's by 2 and 4% of it (root mean squares).", "lab_check": "No energy or level of this defect in an amorphous film was compared with a measurement, so those and their trends with composition are unchecked. In crystals, the enthalpies of making Zn₃N₂, GaN and InN from their metals' oxides and N₂, with O₂ given off, were compared with measured ones, at 298 K and with r²SCAN's harmonic modes. HSE06's were 8% too low (0.39 eV for each N; a root mean square), which misses our bar of 0.2 eV, DD-PBE0's 8%, r²SCAN's 6% and HISS's 3%. HSE06's changes between metals were off by 22% of the measured changes, within our bar of 50%. In crystalline ZnO, the (0/−1) level's depth under the conduction edge was compared with a measured optical threshold. HSE06's was 45% too shallow (0.95 eV), which misses our bar of 0.3 eV, r²SCAN's 72%, DD-PBE0's 30% and HISS's 27%, though a threshold can overstate a level's depth. There HSE06 puts most of the neutral form's hole on N, as is observed. The level's change between oxides is unchecked. HSE06's gap of amorphous InGaZnO₄ is 21% under measured ones, and DD-PBE0's and HISS's are 8 to 9% over.", "cell": {"atoms": "In12 Ga36 Zn24 O96", "side_Å": 12.78, "film's_density_g/cm³": 5.48}, "site": "cell 3, site 142 (In2GaZn), an O that was chosen at random, apart from its cell's others", "that_O_in_the_perfect_film": {"its_metals_(and_how_many_O_each_has)": "Ga at 1.85 Å (4 O), In at 2.06 Å (5 O), In at 2.12 Å (5 O), Zn at 2.47 Å (5 O)", "Bader_charge_e": -1.31, "electron's_potential_energy_over_the_mean_at_O_eV": -0.04, "atoms_within_3.5_Å_of_it_xyz": "O 0.00 0.00 0.00; Ga -0.81 -1.65 -0.20; In 1.58 0.64 -1.17; In -0.45 0.90 1.87; Zn -2.17 0.79 -0.88; O -1.46 2.24 0.30; O -2.54 -0.99 -0.16; O 2.14 -2.07 -0.41; O -0.43 -2.74 1.22; O 0.86 2.64 -1.36; O 3.06 0.43 0.25; O -0.49 -2.50 -1.78; O -2.16 -0.12 2.49; O -1.86 0.28 -2.72; O 0.99 -0.06 3.19; O 1.12 2.36 2.15; O 1.03 0.50 -3.19"}, "cell's_gap_eV": {"r²SCAN": 1.78, "HSE06": 2.94, "DD-PBE0": 4.08, "HISS": 3.87, "HSE06, relaxed": 3.0}, "calculated_static_permittivity_in_the_correction": 11.3, "charges": [{"charge": "+1", "starting_structures": "33", "it_is": "N bonded to an O", "bonds": ["O–N at 1.528 Å"], "its_anions": [{"atom": "O", "its_metals_(and_how_many_O_each_has)": "Zn at 1.90 Å (4 O), In at 2.28 Å (6 O)", "Bader_charge_e": -0.89}, {"atom": "N", "its_metals_(and_how_many_O_each_has)": "Ga at 1.91 Å (3 O), In at 2.11 Å (5 O), In at 2.35 Å (4 O)", "Bader_charge_e": -0.89}], "from_the_chosen_site_Å": 1.28, "film's_change": {"furthest_move": "O by 1.37 Å", "move_over_0.5_Å": "1 O", "bonds_broken": "2 Zn–O", "bonds_made": "1 In–O"}, "atoms_within_3.5_Å_xyz": "O -0.45 0.23 -0.57; N 0.45 -0.23 0.57; Ga -0.39 -1.92 0.83; Zn -2.03 0.58 0.43; In 2.28 0.45 -0.22; O -2.13 -1.26 1.00; O -1.06 2.02 1.52; O 1.62 0.33 -2.24; O 1.29 2.46 -0.32; In 0.14 0.57 2.76; In 0.01 1.73 -2.24; O -0.12 -3.04 -0.61; Ga -0.19 3.34 0.45; Zn -1.29 -2.40 -2.04", "its_own_atoms'_wavenumbers_cm⁻¹": [747, 723, 569, 464, 294, 231], "highest_filled_Kohn–Sham_level,_where_it's_over_the_valence_edge_and_lies_at_the_defect,_from_the_conduction_edge_eV": {"HSE06": -2.72, "DD-PBE0": -3.83, "HISS": -3.63, "HSE06, relaxed": -2.66}, "formation_energy_eV": {"r²SCAN": 6.12, "HSE06": 6.36, "DD-PBE0": 6.94, "HISS": 7.2, "HSE06, relaxed": 6.37}, "of_which_the_images'_correction_in_r²SCAN_eV": 0.14, "to_add_for_a_free_energy_eV": {"against": "1 bar of N₂ and 0.2 bar of O₂"}}, {"charge": "0", "starting_structures": "7, of which 1 shared their charge with a band, or had no bond to hold it", "its_anions": [{"atom": "N", "its_metals_(and_how_many_O_each_has)": "Ga at 1.89 Å (3 O), In at 2.10 Å (4 O), In at 2.14 Å (4 O)", "Bader_charge_e": -1.15, "spin": 0.77}], "atoms_with_at_least_0.1_of_the_hole's_spin": [{"atom": "N", "its_metals_(and_how_many_O_each_has)": "Ga at 1.89 Å (3 O), In at 2.10 Å (4 O), In at 2.14 Å (4 O)", "Bader_charge_e": -1.15, "spin": 0.77, "is_the_defect's_own_atom": true}], "from_the_chosen_site_Å": 0.15, "film's_change": {"furthest_move": "Zn by 0.53 Å", "move_over_0.5_Å": "1 Zn", "bonds_broken": "1 Ga–O", "bonds_made": "1 Zn–O"}, "atoms_within_3.5_Å_xyz": "N 0.00 0.00 0.00; Ga -0.94 -1.61 -0.25; In 1.50 0.77 -1.26; In -0.53 0.91 1.86; Zn -2.39 0.84 -0.95; O -1.58 2.25 0.21; O -2.66 -0.93 -0.19; O 2.00 -2.06 -0.45; O -0.58 -2.73 1.17; O 2.98 0.48 0.19; O -0.69 -2.53 -1.81; O 0.73 2.75 -1.48; O 0.94 -0.01 3.20; O -2.29 -0.06 2.45; O 0.97 2.42 2.17; O 0.87 0.54 -3.27; O -2.06 0.27 -2.77", "formation_energy_eV": {"r²SCAN": 4.55, "HSE06": 4.63, "DD-PBE0": 4.64, "HISS": 4.72, "HSE06, relaxed": 4.63}}, {"charge": "−1", "starting_structures": "25", "it_is": "a nitride ion", "its_anions": [{"atom": "N", "its_metals_(and_how_many_O_each_has)": "Ga at 1.85 Å (3 O), In at 2.04 Å (4 O), Zn at 2.07 Å (4 O), In at 2.09 Å (4 O)", "Bader_charge_e": -1.56}], "from_the_chosen_site_Å": 0.23, "film's_change": {"furthest_move": "Zn by 0.54 Å", "move_over_0.5_Å": "1 Zn", "bonds_broken": "1 Ga–O", "bonds_made": "1 Zn–O"}, "atoms_within_3.5_Å_xyz": "N 0.00 0.00 0.00; Ga -0.68 -1.72 -0.07; In 1.66 0.67 -0.98; Zn -1.83 0.67 -0.72; In -0.19 0.78 1.93; O -1.28 2.32 0.49; O -2.47 -1.16 -0.06; O -0.29 -2.80 1.37; O 2.33 -2.13 -0.25; O 1.04 2.71 -1.28; O -0.41 -2.72 -1.61; O -1.76 0.19 -2.65; O 3.22 0.45 0.39; O -2.00 -0.13 2.61; O 1.18 0.51 -3.06", "its_own_atoms'_wavenumbers_cm⁻¹": [775, 634, 423], "highest_filled_Kohn–Sham_level,_where_it's_over_the_valence_edge_and_lies_at_the_defect,_from_the_conduction_edge_eV": {"r²SCAN": -0.78, "HSE06": -1.8, "DD-PBE0": -2.9, "HISS": -2.62, "HSE06, relaxed": -1.85}, "formation_energy_eV": {"r²SCAN": 3.89, "HSE06": 3.62, "DD-PBE0": 3.18, "HISS": 3.41, "HSE06, relaxed": 3.58}, "of_which_the_images'_correction_in_r²SCAN_eV": 0.13, "to_add_for_a_free_energy_eV": {"against": "1 bar of N₂ and 0.2 bar of O₂", "100 °C": -0.04}}], "between_the_charges'_forms_in_r²SCAN_Å": {"+1 and 0": 1.4, "+1 and −1": 1.1, "0 and −1": 0.4}, "levels_from_the_conduction_edge_eV": {"(+1/−1)": {"r²SCAN": -1.11, "HSE06": -1.37, "DD-PBE0": -1.88, "HISS": -1.89, "HSE06, relaxed": -1.4}, "(+1/0)": {"r²SCAN": -1.57, "HSE06": -1.72, "DD-PBE0": -2.29, "HISS": -2.48, "HSE06, relaxed": -1.74}, "(0/−1)": {"r²SCAN": -0.65, "HSE06": -1.02, "DD-PBE0": -1.47, "HISS": -1.31, "HSE06, relaxed": -1.05}}, "those_levels_over_the_valence_edge_eV": {"(+1/−1)": {"r²SCAN": 0.67, "HSE06": 1.57, "DD-PBE0": 2.2, "HISS": 1.98, "HSE06, relaxed": 1.6}, "(+1/0)": {"r²SCAN": 0.21, "HSE06": 1.21, "DD-PBE0": 1.78, "HISS": 1.39, "HSE06, relaxed": 1.26}, "(0/−1)": {"r²SCAN": 1.12, "HSE06": 1.92, "DD-PBE0": 2.61, "HISS": 2.56, "HSE06, relaxed": 1.95}}, "correlation_energy_U,_the_second_electron's_level_less_the_first's_eV": {"r²SCAN": 0.92, "HSE06": 0.71, "DD-PBE0": 0.83, "HISS": 1.17, "HSE06, relaxed": 0.69}, "stablest_of_these_charges_at_the_conduction_edge,_before_any_hop": {"r²SCAN": "−1", "HSE06": "−1", "DD-PBE0": "−1", "HISS": "−1", "HSE06, relaxed": "−1"}, "those_methods_agree_on_it": true, "formation_energy_of_this_site's_bare_vacancy,_before_any_settling_elsewhere,_by_charge_eV": {"+2": {"r²SCAN": 4.07, "HSE06": 4.52, "DD-PBE0": 5.59, "HISS": 5.74, "HSE06, relaxed": 4.6}, "0": {"r²SCAN": 3.55, "HSE06": 3.34, "DD-PBE0": 3.42, "HISS": 3.72, "HSE06, relaxed": 3.35}}, "energy_of_filling_it_from_½N₂,_with_electrons_at_the_conduction_edge_eV": {"from charge 0 to −1": {"r²SCAN": 0.34, "HSE06": 0.27, "DD-PBE0": -0.24, "HISS": -0.31, "HSE06, relaxed": 0.23}, "from charge +2 to −1": {"r²SCAN": -0.18, "HSE06": -0.91, "DD-PBE0": -2.41, "HISS": -2.33, "HSE06, relaxed": -1.02}}, "note_on_the_runs": "A run of rough relaxations has up to four, with the time of all and the steps of the longest.", "run_times": ["rough r²SCAN relaxations of a search, in our DFT code, 26 runs (168 atoms): 72 to 1,748 s each on 4 vCPUs (AMD EPYC, Intel Xeon).", "relaxations with a learned potential, and not DFT, 2 runs (168 atoms): 6 s each on one shared H100.", "r²SCAN relaxation and single point, in our DFT code, 6 runs (168 atoms): 191 to 274 s each on 8 vCPUs (AMD EPYC).", "single points in HSE06, DD-PBE0, HISS, with the search for lower states, in our DFT code, 3 runs (168 atoms): 41 to 89 s each on one H100.", "HSE06 relaxation and single point, in our DFT code, 3 runs (168 atoms): 24 to 45 s each on one H100.", "r²SCAN force constants by finite differences, in our DFT code, 3 runs (168 atoms): 247 to 589 s each on 8 vCPUs (AMD EPYC, Intel Xeon).", "the molecule N₂ in each method, with its modes, in our DFT code (2 atoms): 301 s on 8 vCPUs (Intel Xeon).", "the molecule O₂ in each method, in our DFT code (2 atoms): 68 s on one H200.", "rough r²SCAN relaxations of a search, in our DFT code (168 atoms): 55 s on 8 vCPUs (AMD EPYC).", "single points in HSE06, DD-PBE0, HISS, with the search for lower states, in our DFT code (168 atoms): 39 s on one H200.", "HSE06 relaxation and single point, in our DFT code (168 atoms): 19 s on one H200.", "single points in r²SCAN, HSE06, DD-PBE0, HISS, with the search for lower states, in our DFT code (168 atoms): 130 s on one H200.", "single points in HSE06, with the search for lower states, in our DFT code (168 atoms): 36 s on one H200."]}